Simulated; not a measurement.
{"formula": "CsPdS", "space_group": "C2/m", "property": "band gap", "method": {"name": "HSE06, without phonons or spin–orbit coupling", "program": "dft", "known_error": "In our tests HSE06 closed several narrow gaps, of up to 0.3 eV, and an optical one of 0.75 eV. A zero can also be false where the real crystal has a lower symmetry."}, "notes": ["The calculation keeps the crystal's symmetry, so it could miss a gap that needs orbitals or charges to order, or atoms to pair."], "values": {"band_gap_eV": 0.0}, "structure": {"cell": {"a": 12.954, "b": 4.254, "c": 6.56, "beta": 106.45}, "sites": [["Cs", "4i", 0.0972, 0, 0.3068], ["Pd", "4i", 0.2035, 0, 0.8874], ["S", "4i", 0.361, 0, 0.2153]], "relaxed_in": "r²SCAN+rVV10", "starting_structure": "a calculated one from the Alexandria database"}, "ground_state": {"method": "r²SCAN+rVV10", "program": "dft", "energy_above_hull_meV_per_atom": 58, "band_gap_eV": 0.0, "magnetic_order": "none"}, "notes_on_the_results": {"notes": ["The remaining notes are on the crystal's structure and ground state.", "The crystal's relaxation began in space group P-1 with 6 atoms in the primitive cell, and ended within 0.03 Å of the higher symmetry of space group C2/m."]}, "run_times": {"this_property": ["HSE06 single point with band energies (6 atoms, 96 k-points, bands at 10 k-points): 26 s on 16 vCPUs (Intel Xeon).", "HSE06 single point (6 atoms, 96 k-points): 36 s on 16 vCPUs (Intel Xeon).", "Together these used 17 vCPU-minutes."]}}